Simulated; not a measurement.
{"material": "amorphous La₀.₅Si₀.₅O₁.₀₇N₀.₄₆ on GaN", "family": "amorphous insulators on GaN and silicon carbide", "design": {"channel": "GaN", "host": "La", "guest": "Si", "share": 0.5, "nitrogen": 0.3}, "what": "one periodic stack of amorphous La₀.₅Si₀.₅O₁.₀₇N₀.₄₆ and GaN(0001), with two interfaces", "formula": "Ga120La22H18N142O53Si22", "method": "Quenched from the melt with the learned potential PET-MAD, and partly relaxed in r²SCAN with the channel's inner planes held. The barriers use this stack's line-up, HSE06 edges for the channel, and dielectric-dependent PBE0 edges for the vibrating glass. The channel is two mirrored halves, whose backs are capped with hydrogen and face each other across a gap.", "check_against_measurements": {"summary": "Barriers for holes were compared with 18 photoemission values from three groups, mostly of simple oxides on GaN. A change of insulator within one group's values was 0.63 eV off, against 1.03 eV for predicting no change, but among the metal oxides alone it was hardly better than predicting no change. Barriers for electrons failed the same check (1.6 eV off, no better than no change), and oxynitrides, the interface's own dipole and the other properties are unchecked.", "properties": {"barrier for holes": {"bar": "missed, with an error in a change of 0.63 eV, where 0.5 was allowed and predicting no change gives 1.03", "least_change_taken_as_resolved": "0.65 eV"}}, "failed": {"barrier for electrons": "an error in a change of 1.63 eV, against a bar of 0.50 and 1.60 for predicting no change"}}, "known_limit": "Against 12 measured cases on GaN and SiC, ten of this method's conduction edges were within about 0.8 eV, as often high as low. MgO's was about 3 eV too low, and that of an oxide of Al and Ti 1.5 eV too high. So a change in the barrier for electrons between insulators was no better than predicting none.", "caveats": ["By our own rule, a cell is partly crystallised if its cations' strongest Bragg peak is over half a perfect crystal's. Glassy ones have 0.15 to 0.4 of it, and some lie between.", "The hybrid's gaps of these glasses can miss those of real films by about 2 eV either way. Silica's is 9.9 eV against a measured 8.9 (Afanas'ev and Stesmans, 2000), and MgO's barriers on GaN are 2.3 eV for holes and 0.1 for electrons, against a measured 1.2 and 2.8 (Supardan and colleagues, 2019)."], "against_photoemission": "This very pair wasn't compared. In the check's La₂O₃ on GaN, the barrier for holes is 0.97 eV below one group's measured value. In the check's SiO₂ on GaN, the barrier for holes is within 0.1 eV of the median of 2 series of measurements (whose values span 1.2 eV). Nitrogen moves the valence edge, and this design may miss by another amount.", "quench_ps": 13.8, "partly_crystallised": false, "strongest_bragg_peak_of_the_cations": 0.16, "barriers_ev": {"electrons": 1.819, "holes": -0.011}, "r2scan_gap_at_one_k_point_ev": 1.504, "largest_force_left_ev_angstrom": 0.062, "structure_from_learned_potential": {"lattice_angstrom": [[9.567, 5.524, 0.0], [-9.567, 5.524, 0.0], [0.0, 0.0, 46.642]], "sites_fractional": [["Ga", 0.0035, 0.5023, 0.5965], ["Ga", 0.1749, 0.8407, 0.6057], ["Ga", 0.0027, 0.0009, 0.6009], ["Ga", 0.1683, 0.3344, 0.6011], ["Ga", 0.3272, 0.6577, 0.6004], ["Ga", 0.3405, 0.1704, 0.603], ["Ga", 0.507, 0.5013, 0.6038], ["Ga", 0.6689, 0.8273, 0.605], ["Ga", 0.5015, 0.0006, 0.6009], ["Ga", 0.669, 0.3328, 0.5996], ["Ga", 0.8386, 0.6681, 0.6004], ["Ga", 0.8324, 0.1651, 0.5971], ["N", 0.1681, 0.6738, 0.5872], ["N", 0.3369, 0.003, 0.588], ["N", 0.1719, 0.1678, 0.5886], ["N", 0.339, 0.4959, 0.5878], ["N", 0.5008, 0.8307, 0.59], ["N", 0.5029, 0.3356, 0.5877], ["N", 0.67, 0.6652, 0.5878], ["N", 0.8319, 0.9945, 0.5876], ["N", 0.6655, 0.165, 0.5868], ["N", 0.8352, 0.5, 0.5863], ["N", 0.0067, 0.8361, 0.5891], ["N", 0.0019, 0.3339, 0.5858], ["Ga", 0.1678, 0.6696, 0.5455], ["Ga", 0.333, 0.0002, 0.5463], ["Ga", 0.1681, 0.167, 0.5462], ["Ga", 0.3348, 0.4991, 0.5459], ["Ga", 0.501, 0.8332, 0.5468], ["Ga", 0.4995, 0.3339, 0.546], ["Ga", 0.6663, 0.6662, 0.5462], ["Ga", 0.8325, 0.9973, 0.5457], ["Ga", 0.6656, 0.1663, 0.5449], ["Ga", 0.8329, 0.5002, 0.5448], ["Ga", 0.0018, 0.8337, 0.5464], ["Ga", 0.0009, 0.3335, 0.5444], ["N", 0.0, 0.5, 0.5321], ["N", 0.1667, 0.8333, 0.5321], ["N", 0.0, 0.0, 0.5321], ["N", 0.1667, 0.3333, 0.5321], ["N", 0.3333, 0.6667, 0.5321], ["N", 0.3333, 0.1667, 0.5321], ["N", 0.5, 0.5, 0.5321], ["N", 0.6667, 0.8333, 0.5321], ["N", 0.5, 0.0, 0.5321], ["N", 0.6667, 0.3333, 0.5321], ["N", 0.8333, 0.6667, 0.5321], ["N", 0.8333, 0.1667, 0.5321], ["Ga", 0.0, 0.5, 0.4902], ["Ga", 0.1667, 0.8333, 0.4902], ["Ga", 0.0, 0.0, 0.4902], ["Ga", 0.1667, 0.3333, 0.4902], ["Ga", 0.3333, 0.6667, 0.4902], ["Ga", 0.3333, 0.1667, 0.4902], ["Ga", 0.5, 0.5, 0.4902], ["Ga", 0.6667, 0.8333, 0.4902], ["Ga", 0.5, 0.0, 0.4902], ["Ga", 0.6667, 0.3333, 0.4902], ["Ga", 0.8333, 0.6667, 0.4902], ["Ga", 0.8333, 0.1667, 0.4902], ["N", 0.1667, 0.6667, 0.4765], ["N", 0.3333, 1.0, 0.4765], ["N", 0.1667, 0.1667, 0.4765], ["N", 0.3333, 0.5, 0.4765], ["N", 0.5, 0.8333, 0.4765], ["N", 0.5, 0.3333, 0.4765], ["N", 0.6667, 0.6667, 0.4765], ["N", 0.8333, 1.0, 0.4765], ["N", 0.6667, 0.1667, 0.4765], ["N", 0.8333, 0.5, 0.4765], ["N", 0.0, 0.8333, 0.4765], ["N", 1.0, 0.3333, 0.4765], ["Ga", 0.1667, 0.6667, 0.4345], ["Ga", 0.3333, 1.0, 0.4345], ["Ga", 0.1667, 0.1667, 0.4345], ["Ga", 0.3333, 0.5, 0.4345], ["Ga", 0.5, 0.8333, 0.4345], ["Ga", 0.5, 0.3333, 0.4345], ["Ga", 0.6667, 0.6667, 0.4345], ["Ga", 0.8333, 1.0, 0.4345], ["Ga", 0.6667, 0.1667, 0.4345], ["Ga", 0.8333, 0.5, 0.4345], ["Ga", 0.0, 0.8333, 0.4345], ["Ga", 1.0, 0.3333, 0.4345], ["N", 0.0, 0.5, 0.4208], ["N", 0.1667, 0.8333, 0.4208], ["N", 0.0, 0.0, 0.4208], ["N", 0.1667, 0.3333, 0.4208], ["N", 0.3333, 0.6667, 0.4208], ["N", 0.3333, 0.1667, 0.4208], ["N", 0.5, 0.5, 0.4208], ["N", 0.6667, 0.8333, 0.4208], ["N", 0.5, 0.0, 0.4208], ["N", 0.6667, 0.3333, 0.4208], ["N", 0.8333, 0.6667, 0.4208], ["N", 0.8333, 0.1667, 0.4208], ["Ga", 0.0, 0.5, 0.3788], ["Ga", 0.1667, 0.8333, 0.3788], ["Ga", 0.0, 0.0, 0.3788], ["Ga", 0.1667, 0.3333, 0.3788], ["Ga", 0.3333, 0.6667, 0.3788], ["Ga", 0.3333, 0.1667, 0.3788], ["Ga", 0.5, 0.5, 0.3788], ["Ga", 0.6667, 0.8333, 0.3788], ["Ga", 0.5, 0.0, 0.3788], ["Ga", 0.6667, 0.3333, 0.3788], ["Ga", 0.8333, 0.6667, 0.3788], ["Ga", 0.8333, 0.1667, 0.3788], ["N", 0.1667, 0.6667, 0.3651], ["N", 0.3333, 1.0, 0.3651], ["N", 0.1667, 0.1667, 0.3651], ["N", 0.3333, 0.5, 0.3651], ["N", 0.5, 0.8333, 0.3651], ["N", 0.5, 0.3333, 0.3651], ["N", 0.6667, 0.6667, 0.3651], ["N", 0.8333, 1.0, 0.3651], ["N", 0.6667, 0.1667, 0.3651], ["N", 0.8333, 0.5, 0.3651], ["N", 0.0, 0.8333, 0.3651], ["N", 1.0, 0.3333, 0.3651], ["H", 0.3333, 1.0, 0.3432], ["H", 0.1667, 0.1667, 0.3432], ["H", 0.3333, 0.5, 0.3432], ["H", 0.5, 0.8333, 0.3432], ["H", 0.6667, 0.6667, 0.3432], ["H", 0.6667, 0.1667, 0.3432], ["H", 0.8333, 0.5, 0.3432], ["H", 0.0, 0.8333, 0.3432], ["H", 1.0, 0.3333, 0.3432], ["Ga", 0.0017, 0.5021, 0.9977], ["Ga", 0.17, 0.8381, 0.0019], ["Ga", 0.998, 0.0007, 0.9974], ["Ga", 0.1667, 0.3433, 0.0004], ["Ga", 0.3342, 0.6703, 0.0017], ["Ga", 0.3362, 0.1702, 0.0007], ["Ga", 0.4978, 0.4957, 0.0004], ["Ga", 0.6642, 0.8302, 0.0009], ["Ga", 0.5016, 0.0024, 0.0026], ["Ga", 0.6685, 0.3329, 0.0011], ["Ga", 0.8283, 0.6665, 0.0009], ["Ga", 0.8342, 0.1639, 0.9992], ["N", 0.166, 0.6693, 0.0142], ["N", 0.3344, 0.004, 0.0153], ["N", 0.1666, 0.1713, 0.0115], ["N", 0.3358, 0.5029, 0.0142], ["N", 0.5015, 0.8352, 0.0142], ["N", 0.5017, 0.3332, 0.0148], ["N", 0.6632, 0.6639, 0.0147], ["N", 0.8321, 0.9962, 0.0134], ["N", 0.6694, 0.1677, 0.0141], ["N", 0.8354, 0.5024, 0.0127], ["N", 0.9987, 0.8342, 0.0125], ["N", 0.9977, 0.3347, 0.0136], ["Ga", 0.166, 0.6665, 0.0559], ["Ga", 0.3335, 0.0007, 0.0567], ["Ga", 0.1663, 0.1671, 0.0549], ["Ga", 0.3339, 0.5001, 0.056], ["Ga", 0.5004, 0.8333, 0.0563], ["Ga", 0.5003, 0.3333, 0.0563], ["Ga", 0.6661, 0.6662, 0.0562], ["Ga", 0.8335, 0.9997, 0.0553], ["Ga", 0.6678, 0.1672, 0.056], ["Ga", 0.8344, 0.5004, 0.0554], ["Ga", 0.9997, 0.8339, 0.0553], ["Ga", 0.9994, 0.3336, 0.0554], ["N", 0.0, 0.5, 0.0694], ["N", 0.1667, 0.8333, 0.0694], ["N", 0.0, 0.0, 0.0694], ["N", 0.1667, 0.3333, 0.0694], ["N", 0.3333, 0.6667, 0.0694], ["N", 0.3333, 0.1667, 0.0694], ["N", 0.5, 0.5, 0.0694], ["N", 0.6667, 0.8333, 0.0694], ["N", 0.5, 0.0, 0.0694], ["N", 0.6667, 0.3333, 0.0694], ["N", 0.8333, 0.6667, 0.0694], ["N", 0.8333, 0.1667, 0.0694], ["Ga", 0.0, 0.5, 0.1114], ["Ga", 0.1667, 0.8333, 0.1114], ["Ga", 0.0, 0.0, 0.1114], ["Ga", 0.1667, 0.3333, 0.1114], ["Ga", 0.3333, 0.6667, 0.1114], ["Ga", 0.3333, 0.1667, 0.1114], ["Ga", 0.5, 0.5, 0.1114], ["Ga", 0.6667, 0.8333, 0.1114], ["Ga", 0.5, 0.0, 0.1114], ["Ga", 0.6667, 0.3333, 0.1114], ["Ga", 0.8333, 0.6667, 0.1114], ["Ga", 0.8333, 0.1667, 0.1114], ["N", 0.1667, 0.6667, 0.1251], ["N", 0.3333, 1.0, 0.1251], ["N", 0.1667, 0.1667, 0.1251], ["N", 0.3333, 0.5, 0.1251], ["N", 0.5, 0.8333, 0.1251], ["N", 0.5, 0.3333, 0.1251], ["N", 0.6667, 0.6667, 0.1251], ["N", 0.8333, 1.0, 0.1251], ["N", 0.6667, 0.1667, 0.1251], ["N", 0.8333, 0.5, 0.1251], ["N", 0.0, 0.8333, 0.1251], ["N", 1.0, 0.3333, 0.1251], ["Ga", 0.1667, 0.6667, 0.167], ["Ga", 0.3333, 1.0, 0.167], ["Ga", 0.1667, 0.1667, 0.167], ["Ga", 0.3333, 0.5, 0.167], ["Ga", 0.5, 0.8333, 0.167], ["Ga", 0.5, 0.3333, 0.167], ["Ga", 0.6667, 0.6667, 0.167], ["Ga", 0.8333, 1.0, 0.167], ["Ga", 0.6667, 0.1667, 0.167], ["Ga", 0.8333, 0.5, 0.167], ["Ga", 0.0, 0.8333, 0.167], ["Ga", 1.0, 0.3333, 0.167], ["N", 0.0, 0.5, 0.1808], ["N", 0.1667, 0.8333, 0.1808], ["N", 0.0, 0.0, 0.1808], ["N", 0.1667, 0.3333, 0.1808], ["N", 0.3333, 0.6667, 0.1808], ["N", 0.3333, 0.1667, 0.1808], ["N", 0.5, 0.5, 0.1808], ["N", 0.6667, 0.8333, 0.1808], ["N", 0.5, 0.0, 0.1808], ["N", 0.6667, 0.3333, 0.1808], ["N", 0.8333, 0.6667, 0.1808], ["N", 0.8333, 0.1667, 0.1808], ["Ga", 0.0, 0.5, 0.2227], ["Ga", 0.1667, 0.8333, 0.2227], ["Ga", 0.0, 0.0, 0.2227], ["Ga", 0.1667, 0.3333, 0.2227], ["Ga", 0.3333, 0.6667, 0.2227], ["Ga", 0.3333, 0.1667, 0.2227], ["Ga", 0.5, 0.5, 0.2227], ["Ga", 0.6667, 0.8333, 0.2227], ["Ga", 0.5, 0.0, 0.2227], ["Ga", 0.6667, 0.3333, 0.2227], ["Ga", 0.8333, 0.6667, 0.2227], ["Ga", 0.8333, 0.1667, 0.2227], ["N", 0.1667, 0.6667, 0.2365], ["N", 0.3333, 1.0, 0.2365], ["N", 0.1667, 0.1667, 0.2365], ["N", 0.3333, 0.5, 0.2365], ["N", 0.5, 0.8333, 0.2365], ["N", 0.5, 0.3333, 0.2365], ["N", 0.6667, 0.6667, 0.2365], ["N", 0.8333, 1.0, 0.2365], ["N", 0.6667, 0.1667, 0.2365], ["N", 0.8333, 0.5, 0.2365], ["N", 0.0, 0.8333, 0.2365], ["N", 1.0, 0.3333, 0.2365], ["H", 0.3333, 1.0, 0.2583], ["H", 0.1667, 0.1667, 0.2583], ["H", 0.3333, 0.5, 0.2583], ["H", 0.5, 0.8333, 0.2583], ["H", 0.6667, 0.6667, 0.2583], ["H", 0.6667, 0.1667, 0.2583], ["H", 0.8333, 0.5, 0.2583], ["H", 0.0, 0.8333, 0.2583], ["H", 1.0, 0.3333, 0.2583], ["O", 0.6383, 0.6872, 0.8433], ["La", 0.6543, 0.808, 0.726], ["N", 0.6875, 0.3497, 0.6407], ["La", 0.8296, 0.948, 0.9209], ["N", 0.9258, 0.9327, 0.8565], ["O", 0.9294, 0.9686, 0.7186], ["O", 0.1007, 0.9972, 0.8994], ["N", 0.7602, 0.1301, 0.7737], ["O", 0.1187, 0.9572, 0.753], ["O", 0.6463, 0.6749, 0.9144], ["N", 0.1183, 0.3236, 0.6414], ["N", 0.2236, 0.5795, 0.9117], ["O", 0.5166, 0.6456, 0.7656], ["O", 0.3568, 0.983, 0.9167], ["La", 0.686, 0.5359, 0.8068], ["O", 0.9988, 0.0061, 0.958], ["O", 0.4035, 0.181, 0.7907], ["Si", 0.9773, 0.1624, 0.6487], ["N", 0.5359, 0.4916, 0.6469], ["La", 0.733, 0.2121, 0.6799], ["O", 0.4732, 0.9911, 0.9631], ["O", 0.8469, 0.47, 0.6843], ["O", 0.1961, 0.8815, 0.962], ["O", 0.0694, 0.549, 0.8611], ["O", 0.559, 0.4325, 0.7512], ["Si", 0.468, 0.5091, 0.7452], ["La", 0.791, 0.5333, 0.7294], ["O", 0.7755, 0.2906, 0.7272], ["N", 0.387, 0.7805, 0.7169], ["Si", 0.863, 0.255, 0.7498], ["O", 0.835, 0.1565, 0.6369], ["O", 0.9937, 0.402, 0.7615], ["La", 0.5397, 0.0614, 0.798], ["Si", 0.6881, 0.658, 0.6564], ["O", 0.8732, 0.4659, 0.901], ["N", 0.185, 0.9146, 0.8517], ["Si", 0.8468, 0.0758, 0.7977], ["O", 0.6629, 0.9997, 0.9101], ["N", 0.4997, 0.3357, 0.8432], ["La", 0.316, 0.4022, 0.6831], ["O", 0.825, 0.767, 0.751], ["O", 0.1699, 0.1706, 0.7032], ["O", 0.8275, 0.144, 0.9608], ["O", 0.275, 0.2883, 0.8882], ["Si", 0.3593, 0.0237, 0.6557], ["O", 0.4957, 0.0095, 0.6428], ["Si", 0.9238, 0.5588, 0.8721], ["La", 0.0994, 0.9409, 0.8058], ["La", 0.0581, 0.1982, 0.8603], ["O", 0.6161, 0.0023, 0.7043], ["N", 0.8382, 0.6497, 0.642], ["La", 0.4477, 0.784, 0.6647], ["O", 0.6357, 0.7812, 0.9614], ["O", 0.7492, 0.6954, 0.6897], ["O", 0.0277, 0.7042, 0.7145], ["O", 0.8003, 0.6712, 0.9597], ["O", 0.5302, 0.3299, 0.9128], ["O", 0.8313, 0.5026, 0.8433], ["La", 0.0169, 0.8356, 0.6801], ["O", 0.3086, 0.3801, 0.7406], ["Si", 0.0135, 0.1351, 0.7102], ["N", 0.3678, 0.1758, 0.9588], ["Si", 0.6441, 0.6442, 0.9484], ["Si", 0.3459, 0.0126, 0.9503], ["N", 0.965, 0.718, 0.8841], ["Si", 0.8407, 0.4996, 0.6511], ["Si", 0.4571, 0.9518, 0.7171], ["N", 0.2785, 0.6104, 0.6387], ["N", 0.9589, 0.0322, 0.779], ["O", 0.9778, 0.2136, 0.7345], ["O", 0.4976, 0.5799, 0.7128], ["N", 0.3869, 0.1861, 0.6443], ["Si", 0.1311, 0.4842, 0.6536], ["La", 0.1511, 0.3055, 0.7817], ["N", 0.5184, 0.4802, 0.9594], ["Si", 0.0394, 0.884, 0.8727], ["La", 0.3756, 0.1419, 0.8791], ["La", 0.4963, 0.4951, 0.8789], ["O", 0.3292, 0.8364, 0.8124], ["N", 0.2054, 0.8833, 0.6463], ["La", 0.3722, 0.1828, 0.7356], ["O", 0.9324, 0.1487, 0.6826], ["N", 0.1537, 0.4832, 0.689], ["La", 0.4528, 0.8293, 0.9225], ["O", 0.0001, 0.0323, 0.6409], ["O", 0.8322, 0.5086, 0.779], ["Si", 0.7834, 0.837, 0.8333], ["O", 0.3961, 0.4207, 0.8008], ["O", 0.4638, 0.0283, 0.8484], ["N", 0.9599, 0.2297, 0.8168], ["N", 0.7197, 0.9329, 0.8161], ["Si", 0.5216, 0.3318, 0.9474], ["O", 0.3028, 0.5309, 0.8576], ["O", 0.4573, 0.0338, 0.7463], ["Si", 0.9571, 0.926, 0.7524], ["La", 0.9965, 0.6892, 0.9331], ["Si", 0.3166, 0.88, 0.8457], ["La", 0.9754, 0.4612, 0.8096], ["Si", 0.18, 0.5316, 0.9466], ["O", 0.3868, 0.0192, 0.6921], ["La", 0.422, 0.6619, 0.8123], ["O", 0.2093, 0.5348, 0.795], ["O", 0.3198, 0.665, 0.9622], ["O", 0.5315, 0.322, 0.6913], ["Si", 0.2228, 0.5951, 0.8762], ["Si", 0.3847, 0.2805, 0.816], ["O", 0.9666, 0.1836, 0.9062], ["La", 0.1589, 0.6072, 0.7289], ["O", 0.3232, 0.7679, 0.8688], ["O", 0.9855, 0.4937, 0.6388], ["N", 0.0258, 0.5171, 0.9574], ["O", 0.6568, 0.3262, 0.9608], ["La", 0.1659, 0.2051, 0.9326], ["N", 0.6531, 0.7833, 0.6448], ["O", 0.2145, 0.182, 0.8234], ["La", 0.7902, 0.2495, 0.9252], ["O", 0.8588, 0.7705, 0.8121], ["O", 0.1817, 0.3908, 0.9599], ["Si", 0.5357, 0.337, 0.6562]]}, "structure_after_r2scan": {"lattice_angstrom": [[9.567, 5.524, 0.0], [-9.567, 5.524, 0.0], [0.0, 0.0, 46.642]], "sites_fractional": [["Ga", 0.0017, 0.5019, 0.5969], ["Ga", 0.1724, 0.8411, 0.6058], ["Ga", 0.0003, 0.0012, 0.6012], ["Ga", 0.1664, 0.3339, 0.6014], ["Ga", 0.3254, 0.6582, 0.6004], ["Ga", 0.339, 0.1698, 0.6032], ["Ga", 0.5052, 0.5006, 0.6042], ["Ga", 0.6661, 0.8259, 0.6051], ["Ga", 0.4992, 0.9998, 0.6011], ["Ga", 0.6676, 0.3328, 0.6], ["Ga", 0.8366, 0.6675, 0.6008], ["Ga", 0.8302, 0.1648, 0.5973], ["N", 0.1654, 0.6734, 0.5871], ["N", 0.3352, 0.0027, 0.5879], ["N", 0.1703, 0.1676, 0.5887], ["N", 0.3371, 0.4955, 0.5878], ["N", 0.4991, 0.8308, 0.5897], ["N", 0.5017, 0.3352, 0.5877], ["N", 0.6682, 0.6642, 0.5878], ["N", 0.8298, 0.9945, 0.5876], ["N", 0.6636, 0.1647, 0.5869], ["N", 0.8339, 0.4999, 0.5863], ["N", 0.0042, 0.8363, 0.5891], ["N", 0.0001, 0.3337, 0.5858], ["Ga", 0.1674, 0.6695, 0.5457], ["Ga", 0.3329, 0.0002, 0.5464], ["Ga", 0.1679, 0.167, 0.5464], ["Ga", 0.3347, 0.4989, 0.5462], ["Ga", 0.5008, 0.8332, 0.5469], ["Ga", 0.4994, 0.334, 0.5462], ["Ga", 0.6661, 0.666, 0.5464], ["Ga", 0.8323, 0.9973, 0.5459], ["Ga", 0.6653, 0.1663, 0.5452], ["Ga", 0.8328, 0.5003, 0.545], ["Ga", 0.0015, 0.8338, 0.5467], ["Ga", 0.0008, 0.3335, 0.5446], ["N", 0.0, 0.5, 0.5321], ["N", 0.1667, 0.8333, 0.5321], ["N", 0.0, 0.0, 0.5321], ["N", 0.1667, 0.3333, 0.5321], ["N", 0.3333, 0.6667, 0.5321], ["N", 0.3333, 0.1667, 0.5321], ["N", 0.5, 0.5, 0.5321], ["N", 0.6667, 0.8333, 0.5321], ["N", 0.5, 0.0, 0.5321], ["N", 0.6667, 0.3333, 0.5321], ["N", 0.8333, 0.6667, 0.5321], ["N", 0.8333, 0.1667, 0.5321], ["Ga", 0.0, 0.5, 0.4902], ["Ga", 0.1667, 0.8333, 0.4902], ["Ga", 0.0, 0.0, 0.4902], ["Ga", 0.1667, 0.3333, 0.4902], ["Ga", 0.3333, 0.6667, 0.4902], ["Ga", 0.3333, 0.1667, 0.4902], ["Ga", 0.5, 0.5, 0.4902], ["Ga", 0.6667, 0.8333, 0.4902], ["Ga", 0.5, 0.0, 0.4902], ["Ga", 0.6667, 0.3333, 0.4902], ["Ga", 0.8333, 0.6667, 0.4902], ["Ga", 0.8333, 0.1667, 0.4902], ["N", 0.1667, 0.6667, 0.4765], ["N", 0.3333, 1.0, 0.4765], ["N", 0.1667, 0.1667, 0.4765], ["N", 0.3333, 0.5, 0.4765], ["N", 0.5, 0.8333, 0.4765], ["N", 0.5, 0.3333, 0.4765], ["N", 0.6667, 0.6667, 0.4765], ["N", 0.8333, 1.0, 0.4765], ["N", 0.6667, 0.1667, 0.4765], ["N", 0.8333, 0.5, 0.4765], ["N", 0.0, 0.8333, 0.4765], ["N", 1.0, 0.3333, 0.4765], ["Ga", 0.1667, 0.6667, 0.4345], ["Ga", 0.3333, 1.0, 0.4345], ["Ga", 0.1667, 0.1667, 0.4345], ["Ga", 0.3333, 0.5, 0.4345], ["Ga", 0.5, 0.8333, 0.4345], ["Ga", 0.5, 0.3333, 0.4345], ["Ga", 0.6667, 0.6667, 0.4345], ["Ga", 0.8333, 1.0, 0.4345], ["Ga", 0.6667, 0.1667, 0.4345], ["Ga", 0.8333, 0.5, 0.4345], ["Ga", 0.0, 0.8333, 0.4345], ["Ga", 1.0, 0.3333, 0.4345], ["N", 0.0, 0.5, 0.4208], ["N", 0.1667, 0.8333, 0.4208], ["N", 0.0, 0.0, 0.4208], ["N", 0.1667, 0.3333, 0.4208], ["N", 0.3333, 0.6667, 0.4208], ["N", 0.3333, 0.1667, 0.4208], ["N", 0.5, 0.5, 0.4208], ["N", 0.6667, 0.8333, 0.4208], ["N", 0.5, 0.0, 0.4208], ["N", 0.6667, 0.3333, 0.4208], ["N", 0.8333, 0.6667, 0.4208], ["N", 0.8333, 0.1667, 0.4208], ["Ga", 0.0, 0.5, 0.3788], ["Ga", 0.1667, 0.8333, 0.3788], ["Ga", 0.0, 0.0, 0.3788], ["Ga", 0.1667, 0.3333, 0.3788], ["Ga", 0.3333, 0.6667, 0.3788], ["Ga", 0.3333, 0.1667, 0.3788], ["Ga", 0.5, 0.5, 0.3788], ["Ga", 0.6667, 0.8333, 0.3788], ["Ga", 0.5, 0.0, 0.3788], ["Ga", 0.6667, 0.3333, 0.3788], ["Ga", 0.8333, 0.6667, 0.3788], ["Ga", 0.8333, 0.1667, 0.3788], ["N", 0.1667, 0.6667, 0.3651], ["N", 0.3333, 1.0, 0.3651], ["N", 0.1667, 0.1667, 0.3651], ["N", 0.3333, 0.5, 0.3651], ["N", 0.5, 0.8333, 0.3651], ["N", 0.5, 0.3333, 0.3651], ["N", 0.6667, 0.6667, 0.3651], ["N", 0.8333, 1.0, 0.3651], ["N", 0.6667, 0.1667, 0.3651], ["N", 0.8333, 0.5, 0.3651], ["N", 0.0, 0.8333, 0.3651], ["N", 1.0, 0.3333, 0.3651], ["H", 0.3333, 1.0, 0.3432], ["H", 0.1667, 0.1667, 0.3432], ["H", 0.3333, 0.5, 0.3432], ["H", 0.5, 0.8333, 0.3432], ["H", 0.6667, 0.6667, 0.3432], ["H", 0.6667, 0.1667, 0.3432], ["H", 0.8333, 0.5, 0.3432], ["H", 0.0, 0.8333, 0.3432], ["H", 1.0, 0.3333, 0.3432], ["Ga", 0.0011, 0.5009, 0.9977], ["Ga", 0.1698, 0.8374, 0.0017], ["Ga", 0.9957, 0.9987, 0.9969], ["Ga", 0.1663, 0.3429, 0.0002], ["Ga", 0.3338, 0.6696, 0.0016], ["Ga", 0.3357, 0.1688, 0.0004], ["Ga", 0.497, 0.494, 0.0004], ["Ga", 0.6636, 0.8291, 0.0006], ["Ga", 0.5013, 0.0017, 0.0024], ["Ga", 0.6676, 0.3319, 0.0007], ["Ga", 0.8272, 0.6658, 0.0005], ["Ga", 0.8341, 0.1638, 0.9998], ["N", 0.1661, 0.669, 0.0143], ["N", 0.3341, 0.0033, 0.0153], ["N", 0.1657, 0.1703, 0.0113], ["N", 0.3356, 0.5024, 0.0143], ["N", 0.5011, 0.8346, 0.0143], ["N", 0.5009, 0.3317, 0.0149], ["N", 0.6625, 0.6629, 0.0147], ["N", 0.8312, 0.9947, 0.0136], ["N", 0.6686, 0.1673, 0.0142], ["N", 0.8342, 0.5017, 0.0126], ["N", 0.9979, 0.833, 0.0125], ["N", 0.9984, 0.3345, 0.0139], ["Ga", 0.1659, 0.6665, 0.0557], ["Ga", 0.3335, 0.0007, 0.0565], ["Ga", 0.1661, 0.1671, 0.0545], ["Ga", 0.3338, 0.5001, 0.0559], ["Ga", 0.5004, 0.8333, 0.056], ["Ga", 0.5002, 0.3331, 0.0561], ["Ga", 0.6661, 0.6661, 0.056], ["Ga", 0.8334, 0.9993, 0.0552], ["Ga", 0.6675, 0.1671, 0.0558], ["Ga", 0.8342, 0.5004, 0.055], ["Ga", 0.9994, 0.8337, 0.055], ["Ga", 0.9997, 0.3338, 0.0554], ["N", 0.0, 0.5, 0.0694], ["N", 0.1667, 0.8333, 0.0694], ["N", 0.0, 0.0, 0.0694], ["N", 0.1667, 0.3333, 0.0694], ["N", 0.3333, 0.6667, 0.0694], ["N", 0.3333, 0.1667, 0.0694], ["N", 0.5, 0.5, 0.0694], ["N", 0.6667, 0.8333, 0.0694], ["N", 0.5, 0.0, 0.0694], ["N", 0.6667, 0.3333, 0.0694], ["N", 0.8333, 0.6667, 0.0694], ["N", 0.8333, 0.1667, 0.0694], ["Ga", 0.0, 0.5, 0.1114], ["Ga", 0.1667, 0.8333, 0.1114], ["Ga", 0.0, 0.0, 0.1114], ["Ga", 0.1667, 0.3333, 0.1114], ["Ga", 0.3333, 0.6667, 0.1114], ["Ga", 0.3333, 0.1667, 0.1114], ["Ga", 0.5, 0.5, 0.1114], ["Ga", 0.6667, 0.8333, 0.1114], ["Ga", 0.5, 0.0, 0.1114], ["Ga", 0.6667, 0.3333, 0.1114], ["Ga", 0.8333, 0.6667, 0.1114], ["Ga", 0.8333, 0.1667, 0.1114], ["N", 0.1667, 0.6667, 0.1251], ["N", 0.3333, 1.0, 0.1251], ["N", 0.1667, 0.1667, 0.1251], ["N", 0.3333, 0.5, 0.1251], ["N", 0.5, 0.8333, 0.1251], ["N", 0.5, 0.3333, 0.1251], ["N", 0.6667, 0.6667, 0.1251], ["N", 0.8333, 1.0, 0.1251], ["N", 0.6667, 0.1667, 0.1251], ["N", 0.8333, 0.5, 0.1251], ["N", 0.0, 0.8333, 0.1251], ["N", 1.0, 0.3333, 0.1251], ["Ga", 0.1667, 0.6667, 0.167], ["Ga", 0.3333, 1.0, 0.167], ["Ga", 0.1667, 0.1667, 0.167], ["Ga", 0.3333, 0.5, 0.167], ["Ga", 0.5, 0.8333, 0.167], ["Ga", 0.5, 0.3333, 0.167], ["Ga", 0.6667, 0.6667, 0.167], ["Ga", 0.8333, 1.0, 0.167], ["Ga", 0.6667, 0.1667, 0.167], ["Ga", 0.8333, 0.5, 0.167], ["Ga", 0.0, 0.8333, 0.167], ["Ga", 1.0, 0.3333, 0.167], ["N", 0.0, 0.5, 0.1808], ["N", 0.1667, 0.8333, 0.1808], ["N", 0.0, 0.0, 0.1808], ["N", 0.1667, 0.3333, 0.1808], ["N", 0.3333, 0.6667, 0.1808], ["N", 0.3333, 0.1667, 0.1808], ["N", 0.5, 0.5, 0.1808], ["N", 0.6667, 0.8333, 0.1808], ["N", 0.5, 0.0, 0.1808], ["N", 0.6667, 0.3333, 0.1808], ["N", 0.8333, 0.6667, 0.1808], ["N", 0.8333, 0.1667, 0.1808], ["Ga", 0.0, 0.5, 0.2227], ["Ga", 0.1667, 0.8333, 0.2227], ["Ga", 0.0, 0.0, 0.2227], ["Ga", 0.1667, 0.3333, 0.2227], ["Ga", 0.3333, 0.6667, 0.2227], ["Ga", 0.3333, 0.1667, 0.2227], ["Ga", 0.5, 0.5, 0.2227], ["Ga", 0.6667, 0.8333, 0.2227], ["Ga", 0.5, 0.0, 0.2227], ["Ga", 0.6667, 0.3333, 0.2227], ["Ga", 0.8333, 0.6667, 0.2227], ["Ga", 0.8333, 0.1667, 0.2227], ["N", 0.1667, 0.6667, 0.2365], ["N", 0.3333, 1.0, 0.2365], ["N", 0.1667, 0.1667, 0.2365], ["N", 0.3333, 0.5, 0.2365], ["N", 0.5, 0.8333, 0.2365], ["N", 0.5, 0.3333, 0.2365], ["N", 0.6667, 0.6667, 0.2365], ["N", 0.8333, 1.0, 0.2365], ["N", 0.6667, 0.1667, 0.2365], ["N", 0.8333, 0.5, 0.2365], ["N", 0.0, 0.8333, 0.2365], ["N", 1.0, 0.3333, 0.2365], ["H", 0.3333, 1.0, 0.2583], ["H", 0.1667, 0.1667, 0.2583], ["H", 0.3333, 0.5, 0.2583], ["H", 0.5, 0.8333, 0.2583], ["H", 0.6667, 0.6667, 0.2583], ["H", 0.6667, 0.1667, 0.2583], ["H", 0.8333, 0.5, 0.2583], ["H", 0.0, 0.8333, 0.2583], ["H", 1.0, 0.3333, 0.2583], ["O", 0.6287, 0.6868, 0.8438], ["La", 0.6493, 0.8071, 0.7268], ["N", 0.6865, 0.3502, 0.6409], ["La", 0.8296, 0.9372, 0.9187], ["N", 0.9172, 0.9286, 0.8578], ["O", 0.9214, 0.9687, 0.7189], ["O", 0.0966, 0.9925, 0.8997], ["N", 0.7548, 0.132, 0.7747], ["O", 0.1158, 0.9649, 0.753], ["O", 0.6367, 0.6704, 0.9145], ["N", 0.1158, 0.3243, 0.6415], ["N", 0.2203, 0.5771, 0.9119], ["O", 0.5104, 0.6441, 0.7657], ["O", 0.3563, 0.9803, 0.9166], ["La", 0.6792, 0.5359, 0.807], ["O", 0.9933, 0.9981, 0.9577], ["O", 0.3972, 0.1805, 0.7906], ["Si", 0.9738, 0.164, 0.649], ["N", 0.5334, 0.4899, 0.647], ["La", 0.7263, 0.2107, 0.6804], ["O", 0.4726, 0.9888, 0.9631], ["O", 0.8464, 0.4703, 0.6847], ["O", 0.1959, 0.8793, 0.9621], ["O", 0.0635, 0.5485, 0.8616], ["O", 0.5549, 0.433, 0.7512], ["Si", 0.4627, 0.508, 0.7452], ["La", 0.788, 0.5328, 0.7303], ["O", 0.768, 0.2889, 0.7275], ["N", 0.3851, 0.7791, 0.7172], ["Si", 0.8558, 0.2541, 0.7502], ["O", 0.832, 0.1582, 0.6369], ["O", 0.987, 0.402, 0.7613], ["La", 0.535, 0.0612, 0.7988], ["Si", 0.6855, 0.6572, 0.6566], ["O", 0.8678, 0.46, 0.9012], ["N", 0.1759, 0.907, 0.8519], ["Si", 0.8402, 0.0756, 0.7985], ["O", 0.6633, 0.9926, 0.9106], ["N", 0.4921, 0.3317, 0.8434], ["La", 0.3131, 0.3987, 0.6836], ["O", 0.8236, 0.7674, 0.7511], ["O", 0.1627, 0.168, 0.7035], ["O", 0.8305, 0.1475, 0.9618], ["O", 0.2679, 0.2853, 0.889], ["Si", 0.3555, 0.0219, 0.6557], ["O", 0.4905, 0.0058, 0.6425], ["Si", 0.9172, 0.5552, 0.8726], ["La", 0.091, 0.9383, 0.8062], ["La", 0.053, 0.1975, 0.8603], ["O", 0.6136, 0.0017, 0.7053], ["N", 0.8354, 0.649, 0.6421], ["La", 0.4414, 0.7793, 0.6658], ["O", 0.6312, 0.777, 0.9615], ["O", 0.7451, 0.6947, 0.6898], ["O", 0.0274, 0.7066, 0.7149], ["O", 0.7964, 0.6688, 0.9594], ["O", 0.5246, 0.3259, 0.9126], ["O", 0.8248, 0.501, 0.8436], ["La", 0.0126, 0.8371, 0.681], ["O", 0.3034, 0.3786, 0.7406], ["Si", 0.0068, 0.1346, 0.7105], ["N", 0.3663, 0.1724, 0.9588], ["Si", 0.6388, 0.6403, 0.9484], ["Si", 0.3455, 0.01, 0.9501], ["N", 0.9562, 0.7136, 0.8853], ["Si", 0.8391, 0.4998, 0.6516], ["Si", 0.4536, 0.9508, 0.7175], ["N", 0.2759, 0.6115, 0.6384], ["N", 0.9509, 0.0314, 0.7795], ["O", 0.9703, 0.2124, 0.7348], ["O", 0.4921, 0.5787, 0.7127], ["N", 0.3852, 0.1851, 0.6442], ["Si", 0.1302, 0.4852, 0.6536], ["La", 0.1446, 0.3036, 0.7818], ["N", 0.5157, 0.4765, 0.9596], ["Si", 0.0322, 0.8788, 0.873], ["La", 0.366, 0.1367, 0.8788], ["La", 0.4871, 0.4907, 0.8786], ["O", 0.3206, 0.8322, 0.8125], ["N", 0.2, 0.884, 0.6461], ["La", 0.366, 0.1805, 0.7367], ["O", 0.9286, 0.1508, 0.6827], ["N", 0.1567, 0.4871, 0.6889], ["La", 0.453, 0.8251, 0.9225], ["O", 0.9959, 0.0337, 0.6409], ["O", 0.8262, 0.5074, 0.7795], ["Si", 0.7751, 0.8369, 0.834], ["O", 0.3889, 0.4183, 0.8011], ["O", 0.4558, 0.0229, 0.849], ["N", 0.9557, 0.2302, 0.8172], ["N", 0.7135, 0.9348, 0.8172], ["Si", 0.5188, 0.3285, 0.9471], ["O", 0.2916, 0.5227, 0.8578], ["O", 0.4514, 0.0312, 0.7466], ["Si", 0.9521, 0.9284, 0.7527], ["La", 0.9954, 0.6866, 0.9333], ["Si", 0.3089, 0.8749, 0.8458], ["La", 0.9678, 0.4568, 0.8098], ["Si", 0.1786, 0.5299, 0.9467], ["O", 0.3839, 0.0161, 0.6919], ["La", 0.4135, 0.6591, 0.8128], ["O", 0.2023, 0.5321, 0.7948], ["O", 0.3182, 0.6635, 0.9623], ["O", 0.5297, 0.3184, 0.6912], ["Si", 0.2166, 0.5918, 0.8764], ["Si", 0.3782, 0.2782, 0.8162], ["O", 0.9634, 0.1793, 0.9066], ["La", 0.1559, 0.6052, 0.7294], ["O", 0.3186, 0.7634, 0.8687], ["O", 0.9842, 0.495, 0.6389], ["N", 0.0241, 0.5141, 0.9577], ["O", 0.6546, 0.3234, 0.9606], ["La", 0.1617, 0.2008, 0.9329], ["N", 0.6484, 0.7805, 0.6446], ["O", 0.2085, 0.178, 0.8238], ["La", 0.7912, 0.244, 0.9253], ["O", 0.8503, 0.771, 0.8128], ["O", 0.1823, 0.3897, 0.9601], ["Si", 0.5338, 0.3356, 0.6563]]}, "definitions": "The barrier for holes is the channel's valence edge less the insulator's, and that for electrons is the insulator's conduction edge less the channel's. By our own rule, the glass's valence edge passes over one filled level for every 20 anions, which in oxides usually puts it 0.2 to 0.7 eV under the highest, and with nitrogen can put it further. Its conduction edge passes over up to as many empty levels that are spread over fewer than ten atoms.", "run_times": ["r²SCAN and HSE06 on the channel's crystal (4 atoms): 11 s on 16 vCPUs (Intel Xeon).", "melt, quench and vibrations of the glass with PET-MAD, 6 runs (106 atoms): 1,313 to 2,566 s each on 4 vCPUs (AMD EPYC, Intel Xeon).", "r²SCAN relaxation of the glass in the DFT code, 6 runs (106 atoms): 269 to 445 s each on 16 vCPUs (AMD EPYC, Intel Xeon).", "levels of the glass in the DFT code, once with HSE06 and twice with dielectric-dependent PBE0, 6 runs (106 atoms): 243 to 500 s each on 16 vCPUs (AMD EPYC, Intel Xeon).", "melt and quench of the insulator on the channel with PET-MAD, 10 runs (287 atoms): 1,179 to 2,441 s each on 16 vCPUs (AMD EPYC).", "r²SCAN relaxation of the stack in the DFT code, 10 runs (377 atoms): 474 to 2,913 s each on 16 vCPUs (AMD EPYC, Intel Xeon)."]}